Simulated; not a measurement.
{"formula": "Pb2HgNpO6", "space_group": "R3", "property": "effective masses", "method": {"name": "r²SCAN without spin–orbit coupling or phonons, as the bare bands' conductivity masses, averaged over each edge's carriers at 300 K", "program": "The DFT code and BoltzTraP2 26.3.1"}, "notes": ["A carrier's mass is the harmonic mean over directions.", "The distance to the next band is the least at one k-point, among the states within 0.1 eV of the edge.", "The moments are held in their order, which a real crystal may have lost at 300 K. Another order, even of nearly the same energy, can halve or double a heavy mass.", "Values are capped at 50 mₑ. A heavier mass is only rough, and the interpolation's noise can make it far too light.", "In reality an actinide's 5f bands are much changed by spin–orbit coupling and by correlation, which are left out, so the figures for any edge that is made of them are only a rough guide.", "The remaining notes are on the crystal's structure and ground state.", "A partly filled 5f shell has several states in r²SCAN, and a calculation can end in one that is up to 0.1 eV per atom above the lowest, with another gap and another ranking of the magnetic orders.", "The ground state's moments on neptunium are the spins alone, without the orbital moments that spin–orbit coupling brings. The real moments on neptunium, and their order, may be quite different, or they may vanish.", "r²SCAN puts the filled 5f levels of neptunium too high and the empty ones too low, so the real gap may be much wider than r²SCAN's, as it was by 1.5 to 2 eV in our tests of three dioxides.", "With spin–orbit coupling a gap in r²SCAN is usually too narrow, so it needn't be nearer the real one than the gap without.", "r²SCAN can choose the wrong magnetic order, or give one to a crystal that really has none."], "caution": "Some of these results are doubtful; see the notes after them.", "structure": {"cell": {"a": 6.082, "c": 14.751}, "sites": [["Pb", "3a", 0, 0, 0], ["Pb", "3a", 0, 0, 0.4915], ["Hg", "3a", 0, 0, 0.2293], ["Np", "3a", 0, 0, 0.7178], ["O", "9b", 0.0101, 0.4184, 0.4553], ["O", "9b", 0.0965, 0.7171, 0.2959]], "relaxed_in": "r²SCAN", "starting_structure": "a calculated one from the Alexandria database"}, "values": {"electron_mass_mₑ": 1.4, "electron_masses_by_direction_mₑ": {"in the ab plane": 2.1, "along c": 0.84}, "electron_density_of_states_mass_mₑ": 1.5, "effective_density_of_conduction_states_at_300_K_per_cm3": 4.6e+19, "distance_to_the_next_conduction_band_of_its_spin_eV": 0.41, "hole_mass_mₑ": "over 50", "hole_masses_by_direction_mₑ": {"in the ab plane": "over 50", "along c": "over 50"}, "hole_density_of_states_mass_mₑ": 23, "effective_density_of_valence_states_at_300_K_per_cm3": 2.8e+21, "distance_to_the_next_valence_band_of_its_spin_eV": 0.25}, "ground_state": {"method": "r²SCAN", "program": "dft", "energy_above_hull_meV_per_atom": 65, "magnetic_order": "antiferromagnetic"}, "notes_on_the_results": {"notes": ["Holes: 100 mₑ in the ab plane and 2800 along c, with a harmonic mean of 150. Their density-of-states mass, with all bands and valleys, is 23.1 mₑ. At the edge's own wavevector, the next band of its spin lies 0.73 eV lower. Among the states within 0.1 eV of the edge, that vertical distance falls to about 0.25 eV.", "HSE06 puts a band edge in another valley, so the masses may differ from these.", "The magnetic cell is twice as large as the crystal's primitive cell. That folds the bands, so the next band can be the same one, brought from another wavevector."], "on_the_method": {"known_error": "We have no test on magnets or on bands as narrow as its holes', whose masses depend strongly on the functional, and whose real carriers often hop as small polarons."}}, "run_times": {"this_property": ["r²SCAN single point with band energies, 5 runs (20 atoms, 108 k-points, spin-polarised): from 44 s (bands at 105 k-points) to 1.8 min (bands at 137 k-points) on 16 vCPUs, summing to 6.8 min.", "BoltzTraP2, band interpolation and Boltzmann transport (20 atoms, 12 bands, 245 irreducible k-points): 10 s on 4 vCPUs (Intel Xeon).", "Together these used 1.8 vCPU-hours."]}}